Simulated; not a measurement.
{"molecule": "ZrCp(NMe2)", "what": "The cross section and rate for the ionisation of (cyclopentadienyl)(dimethylamido)zirconium by electrons, with its polarisability, in the gas", "formula": "C7H11NZr", "ligands": {"Cp": "cyclopentadienyl", "NMe2": "dimethylamido"}, "about": "Each species is calculated as one molecule in vacuum, in its lowest form found. Molecules are chosen to fill series, and some have never been made.", "series": ["The ions of MCp(NMe2), in the gas", "The ions of Zr(NMe2)X, in the gas", "The ions of ZrCpX, in the gas", "The ions of ZrCp₂₋ₙ(NMe2)ₙ, in the gas", "The ions of ZrCp(NMe2)ₙ, in the gas"], "method": {"structure": "The lowest form found of the neutral, a triplet, from starts that the learned potential OrbMol-v2 proposed. It was relaxed in ωB97X-D3(BJ), in PySCF.", "cross_section": "The binary-encounter-Bethe (BEB) model of Kim and Rudd (Phys. Rev. A 50, 3954), a formula with no fitted constant, on the binding and kinetic energies of Hartree–Fock orbitals from PySCF 2.15.1. Those are in def2-TZVP. The level with the largest share (99%) of the orbital that ωB97X-D3(BJ)'s ion lacks is moved to ωB97M-V's vertical ionisation energy, as is any that lies above that, and the others keep Hartree–Fock's energies, which are often too deep. The rates depend strongly on those levels, so they're rougher than the peak. It's the total over all the ions that a collision gives, but leaves out excitation followed by autoionisation. Orbitals of like energies are listed together. Atoms beyond Ne have that basis uncontracted, and SBKJC core potentials, after Huo and Kim (Chem. Phys. Lett. 319, 576). Ionisation from those cores is left out.", "on_G₀W₀'s_levels": "The same sum, on ωB97X-D3(BJ)'s orbitals in that basis, with their binding energies from PySCF's G₀W₀ (density-fitted, by analytic continuation), and with no level moved. Each estimates a band of the photoelectron spectrum, without spin–orbit coupling, though beyond about 20 eV a real band often breaks up into satellites. Levels that DFT puts deeper than 40 eV only keep DFT's energies, and are marked so. A level's make-up is Löwdin's, in the free atoms' orbitals. Each spin has levels of its own, which only roughly stand for the ion's multiplets.", "dipole_and_polarisability": "ωB97M-V without its VV10 term, in PySCF, with all electrons in x2c-TZVPPall and diffuse functions. The polarisability is the electronic part alone, from the dipole in small static fields."}, "checks_against_measurements": ["On 1 measured peak cross section of a transition metal's compound, BEB on Hartree–Fock's levels is off by 0.30 Å² (2.0%), but that is too few to judge. BEB on G₀W₀'s levels is off by 9.7%.", "The rates, and the cross sections away from the peak, aren't checked.", "On 23 measured first photoelectron bands of transition metals' compounds (mostly closed shells), G₀W₀ is off by a mean of 0.25 eV (2.6%) and at most 0.7 eV, which passes the limit of 5% that was set beforehand. Their deeper levels aren't checked.", "On 16 measured polarisabilities (of hydrides, halides, three metallocenes and OsO4), ωB97M-V is off by a mean of 0.31 Å³ (3.6%), which passes the limit of 6% that was set beforehand, as do its trends. It had no case like this one, so this counts as unchecked."], "vertical_ionisation_energy_eV": {"ωB97M-V": 5.41, "PBE0-D3(BJ)": 5.53, "r²SCAN-D4": 5.63, "B2GP-PLYP-D3(BJ)": 5.49, "CCSD(T)": 5.58}, "Hartree–Fock_orbitals_[binding_eV,kinetic_eV,electrons]": [[5.9, 21.3, 1, "moved to the ionisation energy"], [7.4, 35.1, 1], [8.6, 36.2, 1], [8.8, 34.8, 1], [9.1, 29.9, 2], [9.4, 30.2, 1], [9.4, 34.5, 1], [11.8, 41.9, 2], [13.7, 33.5, 2], [14.4, 27.0, 3], [14.4, 31.5, 2], [14.4, 36.4, 3], [15.1, 34.0, 4], [16.0, 33.5, 2], [16.5, 25.9, 2], [16.8, 28.1, 2], [19.3, 25.9, 2], [20.2, 35.5, 4], [22.0, 39.7, 2], [25.6, 36.7, 2], [26.2, 41.2, 4], [31.3, 45.8, 2], [31.9, 40.4, 2], [38.5, 41.4, 2], [39.6, 38.9, 1], [40.8, 39.9, 3], [66.3, 27.7, 1], [67.7, 27.4, 1], [305.8, 435.9, 14], [422.0, 601.9, 2]], "BEB_cross_section_Å²": {"8 eV": 1.02, "10 eV": 2.32, "12 eV": 3.99, "15 eV": 6.42, "20 eV": 11.2, "30 eV": 18.1, "50 eV": 23.5, "70 eV": 24.4, "100 eV": 23.5, "200 eV": 18.4, "500 eV": 10.7, "1000 eV": 6.46}, "its_peak": {"eV": 70, "Å²": 24.4}, "BEB_rate_coefficient_for_Maxwellian_electrons_m³_per_s": {"kT = 2 eV": {"value": 3e-15, "with_the_methods'_highest_and_lowest_ionisation_energies": [2.7e-15, 3e-15]}, "kT = 3 eV": {"value": 1.3e-14, "with_the_methods'_highest_and_lowest_ionisation_energies": [1.2e-14, 1.3e-14]}, "kT = 5 eV": {"value": 5.2e-14, "with_the_methods'_highest_and_lowest_ionisation_energies": [5e-14, 5.2e-14]}, "kT = 10 eV": {"value": 2e-13, "with_the_methods'_highest_and_lowest_ionisation_energies": [2e-13, 2e-13]}}, "on_G₀W₀'s_levels": {"G₀W₀_levels_[binding_eV,kinetic_eV,electrons,make-up]": [[5.6, 23.4, 1, "51% Zr 4d, 41% Zr 5s"], [5.9, 34.8, 1, "88% Zr 4d"], [8.0, 39.1, 2, "60% N 2p"], [8.8, 32.0, 3, "81% C 2p"], [9.1, 31.3, 1, "77% C 2p"], [10.7, 43.0, 2, "42% N 2p, 22% C 2p"], [13.0, 36.0, 6, "69% C 2p, 23% H 1s"], [13.1, 30.1, 2, "80% C 2p"], [13.4, 32.0, 2, "76% C 2p"], [13.6, 34.9, 2, "70% C 2p, 27% H 1s"], [13.7, 27.9, 2, "59% C 2p, 38% H 1s"], [14.9, 34.6, 2, "48% C 2p, 28% N 2p"], [15.4, 27.3, 4, "52% C 2p, 25% H 1s"], [17.4, 26.2, 2, "56% C 2p, 30% H 1s"], [17.8, 36.4, 4, "48% C 2p, 25% C 2s"], [19.6, 40.7, 2, "32% H 1s, 24% C 2p"], [22.4, 40.6, 6, "52% C 2s, 20% C 2p"], [26.7, 43.6, 4, "45% C 2s"], [34.6, 40.4, 3, "96% Zr 4p"], [35.7, 40.1, 3, "96% Zr 4p"], [59.2, 27.7, 2, "96% Zr 4s", "DFT's"], [279.7, 435.5, 14, "99% C 1s", "DFT's"], [391.1, 601.4, 2, "100% N 1s", "DFT's"]], "BEB_cross_section_Å²": {"8 eV": 1.27, "10 eV": 2.97, "12 eV": 4.87, "15 eV": 8.06, "20 eV": 13.8, "30 eV": 21.5, "50 eV": 27.3, "70 eV": 28.1, "100 eV": 26.8, "200 eV": 20.8, "500 eV": 12.0, "1000 eV": 7.21}, "its_peak": {"eV": 67, "Å²": 28.1}, "BEB_rate_coefficient_for_Maxwellian_electrons_m³_per_s": {"kT = 2 eV": 3.7e-15, "kT = 3 eV": 1.6e-14, "kT = 5 eV": 6.3e-14, "kT = 10 eV": 2.4e-13}, "agreement": "Its first level, at 5.56 eV, is 3% above ωB97M-V's vertical ionisation energy. Its peak is 15% above that on Hartree–Fock's levels, and its rate at kT = 3 eV is 23% above theirs."}, "in_ωB97M-V": {"dipole_moment_D": 0.84, "mean_polarisability_Å³": 23.3}, "atoms_in_ωB97X-D3(BJ)_Å": "Zr 0.000 0.000 0.000; C -2.452 0.728 -0.329; C -1.803 1.809 0.303; C -0.770 2.274 -0.555; C -0.787 1.469 -1.734; C -1.828 0.501 -1.585; H -3.280 0.152 0.085; H -2.050 2.215 1.285; H -0.118 3.128 -0.370; H -0.161 1.609 -2.616; H -2.131 -0.236 -2.328; C 2.078 -0.952 1.495; N 1.870 -0.835 0.064; C 2.999 -1.278 -0.715; H 2.200 -1.998 1.839; H 2.947 -0.366 1.856; H 1.191 -0.557 2.055; H 2.789 -1.150 -1.788; H 3.917 -0.702 -0.477; H 3.230 -2.348 -0.541", "run_times": ["ωB97X-D3(BJ) relaxations of a neutral species, with its vibrations, and its single points in four functionals and with spin–orbit coupling, and its ions at that structure, its Hartree–Fock orbitals and its dipole in small fields, in PySCF (20 atoms): 3,696 s on 8 vCPUs (Intel Xeon).", "ωB97X-D3(BJ) single points of a neutral and its cation, with the neutral's Hartree–Fock orbitals and G0W0 levels, in PySCF (20 atoms): 323 s on 8 vCPUs (Intel Xeon)."]}